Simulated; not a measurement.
{"series": "Capture at the levels of F_O–N_i in monoclinic HfO₂", "what_changes": "the charge", "about": "These values are gathered from the members' own records, and the series may have further members that aren't given here. A pair of members is compared in the methods that have both. The methods disagree on it if two put it in opposite orders, each by more than any stated margin, and it's otherwise too close to tell if one is within that margin. Signs are counted likewise. A percentage is null where the mean size is within the margin. Agreement between methods doesn't show that they're right.", "quantities": [{"quantity": "the level above the valence band, in eV", "methods_and_checks": ["DFT, in supercells of 120 to 224 sites, with the screened hybrid HSE06, r²SCAN with 1/ε∞ of exact exchange (DD-r²SCAN), the middle-range hybrid HISS and plain r²SCAN. Each has its own band edges and its own curves, along the line between the two charges' minima. A small v is a vacancy. HSE06's levels passed their lab check, missing 55 measured ones, mostly in Si, Ge and GaN, by 0.13 eV on average (10% of the gap), while HISS's and r²SCAN's failed it. HSE06's differences within a host missed by 0.14 eV, nearly their own mean size, its only three in oxides were about 0.4 eV too shallow, and no gate oxide or silicon nitride was checked."], "members": [{"member": "(+3/+2)", "note": "It lies on site 2 of O's 2 kinds (3 Hf at a mean 2.08 Å in the crystal). Its own record has further notes.", "HSE06": 1.88, "DD-r²SCAN": 2.35, "HISS": 2.49, "r²SCAN": 1.05}, {"member": "(+2/+1)", "note": "It lies on site 2 of O's 2 kinds (3 Hf at a mean 2.08 Å in the crystal). Its own record has further notes.", "HSE06": 2.22, "DD-r²SCAN": 2.47, "HISS": 2.73, "r²SCAN": 1.3}], "agreement": {"margin": 0.03, "all methods": {"on_each_member's_sign": {"agree": 2, "disagree": 0}, "on_each_pair's_order": {"agree": 1, "disagree": 0}}, "DD-r²SCAN against HSE06": {"on_each_member's_sign": {"agree": 2, "disagree": 0}, "on_each_pair's_order": {"agree": 1, "disagree": 0}, "mean_difference": 0.36, "mean_absolute_difference_as_percent_of_the_mean_size": 17.6, "mean_absolute_difference_in_changes_between_members_as_percent_of_their_mean_size": 64.7}, "HISS against HSE06": {"on_each_member's_sign": {"agree": 2, "disagree": 0}, "on_each_pair's_order": {"agree": 1, "disagree": 0}, "mean_difference": 0.56, "mean_absolute_difference_as_percent_of_the_mean_size": 27.3, "mean_absolute_difference_in_changes_between_members_as_percent_of_their_mean_size": 29.4}, "r²SCAN against HSE06": {"on_each_member's_sign": {"agree": 2, "disagree": 0}, "on_each_pair's_order": {"agree": 1, "disagree": 0}, "mean_difference": -0.875, "mean_absolute_difference_as_percent_of_the_mean_size": 42.7, "mean_absolute_difference_in_changes_between_members_as_percent_of_their_mean_size": 26.5}}}, {"quantity": "the mean of the two charges' relaxation energies, in eV", "methods_and_checks": ["DFT, in supercells of 120 to 224 sites, with the screened hybrid HSE06, r²SCAN with 1/ε∞ of exact exchange (DD-r²SCAN), the middle-range hybrid HISS and plain r²SCAN. Each has its own band edges and its own curves, along the line between the two charges' minima. A small v is a vacancy. These missed their lab check: 20 in HSE06, mostly in GaN, were too large by 0.17 eV on average (53% of their mean), as an offset and not a factor, though changes within a host were good to 28%."], "members": [{"member": "(+3/+2)", "note": "It lies on site 2 of O's 2 kinds (3 Hf at a mean 2.08 Å in the crystal). Its own record has further notes. r²SCAN's rests on an extended curve.", "HSE06": 1.95, "DD-r²SCAN": 2.02, "HISS": 2.07, "r²SCAN": 1.84}, {"member": "(+2/+1)", "note": "It lies on site 2 of O's 2 kinds (3 Hf at a mean 2.08 Å in the crystal). Its own record has further notes. HSE06's, DD-r²SCAN's, HISS's and r²SCAN's rest on an extended curve.", "HSE06": 3.48, "DD-r²SCAN": 3.65, "HISS": 3.95, "r²SCAN": 3.05}], "agreement": {"margin": 0.03, "all methods": {"on_each_member's_sign": {"agree": 2, "disagree": 0}, "on_each_pair's_order": {"agree": 1, "disagree": 0}}, "DD-r²SCAN against HSE06": {"on_each_member's_sign": {"agree": 2, "disagree": 0}, "on_each_pair's_order": {"agree": 1, "disagree": 0}, "mean_difference": 0.12, "mean_absolute_difference_as_percent_of_the_mean_size": 4.4, "mean_absolute_difference_in_changes_between_members_as_percent_of_their_mean_size": 6.5}, "HISS against HSE06": {"on_each_member's_sign": {"agree": 2, "disagree": 0}, "on_each_pair's_order": {"agree": 1, "disagree": 0}, "mean_difference": 0.295, "mean_absolute_difference_as_percent_of_the_mean_size": 10.9, "mean_absolute_difference_in_changes_between_members_as_percent_of_their_mean_size": 22.9}, "r²SCAN against HSE06": {"on_each_member's_sign": {"agree": 2, "disagree": 0}, "on_each_pair's_order": {"agree": 1, "disagree": 0}, "mean_difference": -0.27, "mean_absolute_difference_as_percent_of_the_mean_size": 9.9, "mean_absolute_difference_in_changes_between_members_as_percent_of_their_mean_size": 20.9}}}, {"quantity": "the classical barrier to capturing a hole, in eV, where the level is in the gap and the curves give one under 2.5", "methods_and_checks": ["DFT, in supercells of 120 to 224 sites, with the screened hybrid HSE06, r²SCAN with 1/ε∞ of exact exchange (DD-r²SCAN), the middle-range hybrid HISS and plain r²SCAN. Each has its own band edges and its own curves, along the line between the two charges' minima. A small v is a vacancy. These missed their lab check: half of 16 in HSE06 were 0.12 to 2.3 eV where the measured activation energy is under 0.09, so a high one doesn't show that the real capture is slow."], "members": [{"member": "(+3/+2)", "note": "It lies on site 2 of O's 2 kinds (3 Hf at a mean 2.08 Å in the crystal). Its own record has further notes. r²SCAN's rests on an extended curve.", "HSE06": 0.0, "DD-r²SCAN": 0.03, "HISS": 0.04, "r²SCAN": 0.08}, {"member": "(+2/+1)", "note": "It lies on site 2 of O's 2 kinds (3 Hf at a mean 2.08 Å in the crystal). Its own record has further notes.", "HSE06": 0.0, "DD-r²SCAN": 0.03, "HISS": 0.03, "r²SCAN": 0.08}], "agreement": {"margin": 0.03, "all methods": {"on_each_member's_sign": {"agree": 0, "disagree": 0, "too_close_to_tell": 2}, "on_each_pair's_order": {"agree": 0, "disagree": 0, "too_close_to_tell": 1}}, "DD-r²SCAN against HSE06": {"on_each_member's_sign": {"agree": 0, "disagree": 0, "too_close_to_tell": 2}, "on_each_pair's_order": {"agree": 0, "disagree": 0, "too_close_to_tell": 1}, "mean_difference": 0.03, "mean_absolute_difference_as_percent_of_the_mean_size": null, "mean_absolute_difference_in_changes_between_members_as_percent_of_their_mean_size": null}, "HISS against HSE06": {"on_each_member's_sign": {"agree": 0, "disagree": 0, "too_close_to_tell": 2}, "on_each_pair's_order": {"agree": 0, "disagree": 0, "too_close_to_tell": 1}, "mean_difference": 0.035, "mean_absolute_difference_as_percent_of_the_mean_size": null, "mean_absolute_difference_in_changes_between_members_as_percent_of_their_mean_size": null}, "r²SCAN against HSE06": {"on_each_member's_sign": {"agree": 0, "disagree": 0, "too_close_to_tell": 2}, "on_each_pair's_order": {"agree": 0, "disagree": 0, "too_close_to_tell": 1}, "mean_difference": 0.08, "mean_absolute_difference_as_percent_of_the_mean_size": null, "mean_absolute_difference_in_changes_between_members_as_percent_of_their_mean_size": null}}}]}